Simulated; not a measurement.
{"defect": "interstitial O", "place": "4.4 Å into the amorphous HfO₂ from interface 2, the N face, (000-1), of GaN under HfO₂", "stack": "HfO₂ on GaN(0001)", "series": ["interstitial O in a stack of HfO₂ on GaN(0001), by its depth at interface 1, the Ga face, (0001), of GaN under HfO₂"], "model": "The clean cell has 263 atoms and is 11.5 × 11.5 Å in the plane. It repeats 13 Å of GaN and 10 Å of amorphous HfO₂, with no vacuum. The cell is a periodic stack of 13 Å of GaN(0001), at its own r²SCAN lattice in the plane, and 10 Å of amorphous HfO₂, of about 9.7 g/cm³. The channel's two faces have 14 Ga–O, 12 N–Hf, 3 N–H and 1 Ga–H bonds. The film has just enough oxygen to close every shell. The learned potentials NEP89 and PET-MAD melted the film and cooled it over about 110 ps, with restraints that kept the faces' chosen bonds, the layers and a small dipole, and kept it from crystallising. It was chosen from several such quenches for a clean gap and a weak field in the channel, in r²SCAN. r²SCAN made and undid 12 defects in it, to let it settle, and relaxed its atoms and its period. A real interface has many local structures, and this is only one model.", "method": "Plane-wave PAW DFT in our DFT code, with waves that fade out about a cutoff of 510 eV and end at 561, the one k-point (¼, ¼, ¼) and 0.01 eV of Gaussian smearing. The meta-GGA r²SCAN and the screened hybrid HSE06 each relaxed all the atoms, at a fixed lattice. The learned potential PET-MAD, which knows no charge, relaxed 78 starts near this site and proposed 32 forms. Rough neutral single points, and then the relaxed states' orbitals, suggested which charges could be stable with the Fermi level between about -0.9 and 4.6 eV on HSE06's scale below. No charge past ±4 was tried, nor past ±2 in a cell that differs from the clean one only by an O atom or an added H. r²SCAN relaxed the likeliest forms, and some that were built by rule, with the charge 0, −1 or −2. In each charge that it held, it also relaxed any new form among the lowest two that another learned potential found from those forms and 32 or more distortions. That search had two rounds, whose starts and forms are counted together, repeats included. The second had more and other distortions, and handed up to twice as many forms to r²SCAN. HSE06 relaxed the lowest of them and further starts, with the charge 0, −1 or −2. Each charge's lowest state was then solved again, in every functional, with a free spin and a search for lower electronic states. A charge counts only if it stays at the defect. Its periodic images are removed by this study's own solution of Komsa and Pasquarello's model, with a Gaussian charge and a fitted dipole between layers of calculated permittivity, lined up at the far atoms. As a check, HSE06 relaxed each state again in a cell of twice the area, without that search. A layer's band edges are calculated apart, in the same functional on a k-mesh, and lined up by the potential at its inner atoms. They are the bulk material's, and lack a thin layer's confinement, though a monolayer's are those of the lone sheet. A crystal's have r²SCAN's shift from spin–orbit coupling, which nothing else has, and a glass's lie in the tails of its bands. No energy has vibrations or temperature.", "known_errors": "Against 10 measured levels of dangling bonds at Si and SiC under SiO₂, HSE06 was 0.58 eV off on average (28% of the gap). That failed our check, as it did no better between like cases than predicting no change. On Si its +1/0 levels were on average 0.31 eV too low (28%), and its 0/−1 levels 0.13 eV too high (12%). On SiC those of a C adatom over a second-layer C, which may not be the measured centre, were 2.01 eV too high (62%). On the hollow site, which was tried afterwards, its +1/0 level was 0.43 eV too low (13%), and its 0/−1 level 0.92 eV too high (28%). Against 46 measured levels of main-group defects in bulk crystals, placed in the middle of such stacks' channels, HSE06 gave a value for 43, and was 0.13 eV off on average (7% of the gap). That missed our marks, but beat predicting no change between like cases. Against 24 measured levels of transition metals placed likewise, HSE06 was 0.18 eV off on average (13% of the gap). That passed our check. Against 9 measured levels in insulators, which are less surely assigned, HSE06 gave a value for 7, and was 0.54 eV off on average (8% of the insulator's calculated gap), mostly too low. That missed our marks, but beat predicting no change between like cases. Against 36 measured valence offsets at insulators, HSE06 was 0.73 eV off on average (36% of their size), mostly too low. That missed our marks, but beat predicting no change between like cases. HSE06's isotropic hyperfine couplings were a median of 22% from 9 measured ones. That missed our marks, but beat predicting no change between like cases. This stack's HSE06 barrier for holes from GaN into amorphous HfO₂, at its (0001) face, is 0.45 eV (75%) over the median of 5 laboratories' measurements, which span 1.1 eV. This stack's HSE06 barrier for holes from GaN into amorphous HfO₂, at its (000-1) face, is 0.71 eV (51%) under one laboratory's measurement. A 4×4 k-mesh moved r²SCAN's formation energies of seven defects by up to 0.03 eV (about 1%) in a stack on Si that is 12 Å wide, and a Si vacancy's by 0.18 eV (about 5%) in one of 11 Å. The search for forms had one round unless the method says two, and it can miss a lower one, above all in a glass. After one round, a harder search put some charge over 0.1 eV lower in r²SCAN in 18 of 70 random defects, by 0.55 eV on average (19% of those formation energies) and up to 1.3. After two, a third round did so in 8 of 50 others, by 0.47 eV on average (23% of those formation energies) and up to 1.0. A state with fewer than two unpaired electrons had our DFT code's light search for lower electronic states, and its standard one lowered none of 180 such states. In 139 defects, VASP's r²SCAN levels on the same structures differed by 0.02 eV on average (0.8% of the first layer's HSE06 gap).", "notes": ["In HSE06 these atoms have left their sites in the clean stack, by up to 1.7 Å: in charge 0, Hf178 and O240. The energies and levels of such a charge include that rearrangement.", "In HSE06's charge 0, −1 and −2 the atoms that have moved or rebonded reach nearly or right across the cell, so that form may need its own periodic images. ", "The defect may have further levels in its own layer's wider gap, since a charge whose orbital lies in the bands of GaN can't be kept on it here."], "conventions": "Edges, levels and orbitals count from each functional's own valence edge of GaN, where that layer comes nearest to the defect. A formation energy has the Fermi level there, and exchanges atoms with O₂ molecules. Atoms keep their numbers in the clean stack. The near atoms' places count from the defect's centre, with z across the layers. Each is at its periodic image nearest that, so a bond may cross the cell's edge. An IAO charge is an atom's charge in our DFT code's intrinsic atomic orbitals. A distortion includes any shift of whole layers against each other, which so small a cell can exaggerate.", "band_edges_eV": {"HSE06": {"GaN": {"valence": 0.0, "conduction": 3.21}, "amorphous HfO₂": {"valence": -0.9, "conduction": 4.65}}, "HISS": {"GaN": {"valence": 0.0, "conduction": 4.06}, "amorphous HfO₂": {"valence": -1.07, "conduction": 5.29}}, "TASK": {"GaN": {"valence": 0.0, "conduction": 3.11}, "amorphous HfO₂": {"valence": -0.77, "conduction": 4.55}}, "r²SCAN": {"GaN": {"valence": 0.0, "conduction": 2.36}, "amorphous HfO₂": {"valence": -0.71, "conduction": 3.74}}, "G₀W₀ from HSE06, in the bulk crystal, on HSE06's scale, with no like correction to the defect's levels": {"known_error": "G₀W₀'s edges aren't shown to be better than the hybrids'. It has no vertex terms or vibrations, its gap of Si is 1.41 eV, or 26% over the 1.12 measured at room temperature, and a start from r²SCAN made seven crystals' gaps 6 to 15% narrower.", "GaN": {"valence": -0.8, "conduction": 3.11}}}, "lowest held charges as the Fermi level rises through the gap of GaN": {"HSE06": ["0", "−2"], "HISS": ["0", "−2"], "TASK": ["0", "−2"], "r²SCAN": ["0", "−2"]}, "charge_transition_levels": [{"charges": "0/−1", "eV": {"HSE06": 1.4, "HISS": 1.57, "TASK": 0.99, "r²SCAN": 0.82}, "against GaN": {"in the gap": ["HSE06", "HISS", "TASK", "r²SCAN"]}, "in_HSE06": {"both_charges_can_be_the_lowest": false, "mass_weighted_distortion_angstrom_root_u": 49.4, "note": "The two charges differ in their bonds, so the distortion and any relaxation energy include that rebonding, which may have a barrier.", "from the edges of GaN, eV": {"over_valence": 1.4, "under_conduction": 1.81}, "from the edges of amorphous HfO₂, eV": {"over_valence": 2.3, "under_conduction": 3.26}}}, {"charges": "0/−2", "eV": {"HSE06": 1.02, "HISS": 1.26, "TASK": 0.45, "r²SCAN": 0.45}, "against GaN": {"in the gap": ["HSE06", "HISS", "TASK", "r²SCAN"]}, "in_HSE06": {"both_charges_can_be_the_lowest": true, "mass_weighted_distortion_angstrom_root_u": 49.2, "note": "The two charges differ in their bonds, so the distortion and any relaxation energy include that rebonding, which may have a barrier.", "from the edges of GaN, eV": {"over_valence": 1.02, "under_conduction": 2.2}, "from the edges of amorphous HfO₂, eV": {"over_valence": 1.92, "under_conduction": 3.64}}}, {"charges": "−1/−2", "eV": {"HSE06": 0.63, "HISS": 0.95, "TASK": -0.09, "r²SCAN": 0.08}, "against GaN": {"in the gap": ["HSE06", "HISS", "r²SCAN"], "under the valence edge": ["TASK"]}, "in_HSE06": {"both_charges_can_be_the_lowest": false, "mass_weighted_distortion_angstrom_root_u": 6.9, "note": "The two charges differ in their bonds, so the distortion and any relaxation energy include that rebonding, which may have a barrier.", "from the edges of GaN, eV": {"over_valence": 0.63, "under_conduction": 2.58}, "from the edges of amorphous HfO₂, eV": {"over_valence": 1.53, "under_conduction": 4.02}, "at the fixed atoms of charge −1": {"vertical_level_eV": 2.47, "relaxation_energy_eV": 1.83}}}], "U = E(q+1) + E(q−1) − 2E(q), in eV, by q": {"−1": {"HSE06": -0.76, "HISS": -0.62, "TASK": -1.08, "r²SCAN": -0.74}}, "charge_states": [{"charge": "0", "in_HSE06": {"net_spin_moment_mu_B": 0, "atoms": [{"atom": "O264", "bonds_angstrom": {"O199": 1.428, "Hf178": 2.315, "Hf263": 2.485, "Hf174": 2.561}, "bond_angles_degrees": [89.0, 103.7, 104.2, 111.5, 118.1, 126.6], "iao_charge": -0.44}, {"atom": "Hf178", "bonds_angstrom": {"O171": 2.075, "O216": 2.101, "O237": 2.102, "O240": 2.13, "O186": 2.177, "O233": 2.299, "O264": 2.315}, "iao_charge": 1.52, "iao_charge_in_the_clean_stack": 1.51}, {"atom": "O199", "bonds_angstrom": {"O264": 1.428, "Hf172": 2.212, "Hf181": 2.218, "Hf185": 2.635}, "bond_angles_degrees": [83.2, 89.4, 111.2, 112.3, 117.1, 128.6], "iao_charge": -0.43, "iao_charge_in_the_clean_stack": -0.76}, {"atom": "O205", "bonds_angstrom": {"Hf230": 1.988, "Hf196": 2.049, "Hf181": 2.05}, "bond_angles_degrees": [96.1, 111.7, 146.8], "iao_charge": -0.67, "iao_charge_in_the_clean_stack": -0.72}, {"atom": "O225", "bonds_angstrom": {"Hf230": 2.097, "Hf227": 2.242, "Hf263": 2.326}, "bond_angles_degrees": [98.2, 122.8, 138.1], "iao_charge": -0.84, "iao_charge_in_the_clean_stack": -0.79}, {"atom": "O248", "bonds_angstrom": {"Hf263": 2.019, "Hf181": 2.041, "Hf261": 2.119}, "bond_angles_degrees": [97.7, 105.2, 142.0], "iao_charge": -0.73, "iao_charge_in_the_clean_stack": -0.73}, {"atom": "Hf181", "bonds_angstrom": {"O209": 1.988, "O248": 2.041, "O205": 2.05, "O257": 2.167, "O186": 2.172, "O199": 2.218, "O247": 2.317}, "iao_charge": 1.53, "iao_charge_in_the_clean_stack": 1.54}, {"atom": "O219", "bonds_angstrom": {"Hf221": 2.016, "Hf223": 2.072, "Hf224": 2.109}, "bond_angles_degrees": [103.3, 127.7, 128.3], "iao_charge": -0.74, "iao_charge_in_the_clean_stack": -0.81}], "new_bonds_angstrom": {"O155–Hf201": 2.7, "Hf174–O264": 2.56, "Hf178–O216": 2.1, "Hf178–O233": 2.3, "Hf178–O237": 2.1, "Hf178–O264": 2.32, "Hf181–O205": 2.05, "Hf181–O248": 2.04, "Hf185–O247": 2.5, "O199–O264": 1.43, "O225–Hf263": 2.33, "Hf226–O262": 2.38, "Hf227–O237": 2.37, "O240–Hf260": 2.41, "Hf263–O264": 2.48}, "broken_bonds_angstrom": {"Hf178–O199": 3.0, "Hf178–O205": 3.42, "Hf178–O225": 2.88, "Hf178–O248": 4.08, "Hf181–O219": 3.82, "Hf181–O229": 3.68, "Hf184–O233": 3.48, "O191–Hf263": 3.34, "Hf201–O210": 3.31, "Hf226–O233": 4.05, "Hf236–O253": 2.84, "O240–Hf263": 3.92}, "largest_move_of_a_host_atom_angstrom": {"within 5 Å": 1.69, "beyond": 0.7}, "included_correction_for_periodic_images_eV": -0.01, "near_atoms_angstrom": {"O264": [0.0, 0.0, 0.0], "O199": [-0.29, -0.88, -1.09], "Hf178": [1.95, -0.86, 0.91], "O240": [1.81, 1.26, 1.09], "Hf263": [-1.96, 0.28, 1.5], "O171": [2.26, -0.16, -1.02], "Hf174": [1.38, 1.87, -1.08], "O180": [-0.44, 1.42, -2.17], "O248": [-2.06, -1.53, 0.61], "O186": [1.22, -2.55, -0.24], "O225": [-0.27, -0.71, 2.74], "O258": [-0.72, 1.77, 2.14], "O256": [-2.89, 0.62, -0.32], "Hf181": [-0.92, -2.89, -0.4], "Hf172": [-0.69, -0.37, -3.2], "Hf185": [1.91, -1.94, -2.08], "Hf227": [0.97, 1.13, 3.11], "O205": [-0.37, -3.3, 1.53], "O247": [-0.42, -2.63, -2.65], "O237": [2.35, -0.8, 2.97], "Hf261": [-3.63, -1.37, -0.81], "O216": [3.96, -0.25, 0.83], "Hf230": [-0.36, -2.69, 3.42], "O233": [3.01, -2.82, 1.44], "O209": [-2.81, -3.39, -0.78], "Hf196": [1.35, -4.3, 1.06], "O257": [-0.26, -4.95, -0.3], "Hf221": [-0.02, 5.0, -1.5], "Hf224": [-1.07, -4.15, -3.98], "O219": [0.51, -5.21, -3.07], "Hf223": [2.09, -4.92, -4.38]}}, "higher_forms_without_the_electronic_search": {"r²SCAN": [{"eV_higher": 0.23, "net_spin_moment_mu_B": 0, "new_bonds_angstrom": {"Hf178–O237": 2.26, "Hf178–O264": 2.19, "Hf181–O205": 2.22, "Hf181–O248": 2.14, "O193–Hf222": 2.37, "Hf214–O237": 2.6, "O248–O264": 1.44, "Hf263–O264": 2.09}, "broken_bonds_angstrom": {"O152–Hf222": 2.9, "Hf178–O248": 3.05, "Hf181–O219": 3.31, "Hf181–O229": 3.38, "O240–Hf263": 3.4}}, {"eV_higher": 0.31, "net_spin_moment_mu_B": 0, "new_bonds_angstrom": {"O164–Hf228": 2.41, "Hf174–O264": 2.43, "Hf178–O237": 2.16, "Hf178–O264": 2.17, "Hf181–O205": 2.14, "Hf181–O248": 2.16, "O193–Hf222": 2.05, "Hf222–O234": 2.33, "Hf222–O239": 2.38, "O240–O264": 1.47, "Hf263–O264": 2.33}, "broken_bonds_angstrom": {"O152–Hf222": 3.62, "O153–Hf222": 3.31, "Hf178–O248": 3.1, "Hf181–O186": 3.08, "Hf181–O219": 3.68, "Hf181–O229": 3.42, "Hf222–O235": 3.29, "O240–Hf263": 3.33}}, {"eV_higher": 0.4, "net_spin_moment_mu_B": 0, "new_bonds_angstrom": {"N7–Hf252": 2.4, "N10–Hf252": 2.65, "O155–Hf201": 2.44, "Hf174–O264": 2.23, "Hf178–O264": 2.09, "O209–Hf215": 2.29, "Hf213–O249": 2.59, "Hf215–O248": 2.06, "Hf226–O262": 2.45, "Hf230–O237": 2.23, "O240–O264": 1.48, "Hf263–O264": 2.38}, "broken_bonds_angstrom": {"N7–Hf215": 3.83, "N10–Hf230": 3.06, "Hf174–O207": 2.89, "Hf178–O186": 3.07, "Hf187–O232": 3.18, "Hf201–O210": 3.4, "Hf201–O229": 3.04, "O206–Hf226": 3.43, "Hf215–O254": 3.64, "Hf226–O233": 3.04, "O240–Hf263": 3.32, "O248–Hf261": 2.94}}, {"eV_higher": 0.56, "net_spin_moment_mu_B": 0, "new_bonds_angstrom": {"O155–Hf201": 2.53, "Hf174–O264": 2.39, "Hf178–O237": 2.08, "Hf178–O264": 2.17, "Hf181–O205": 2.24, "Hf181–O248": 2.42, "O193–Hf222": 2.35, "Hf215–O248": 2.05, "Hf222–O234": 2.69, "O240–O264": 1.48, "Hf263–O264": 2.31}, "broken_bonds_angstrom": {"N7–Hf215": 3.45, "O152–Hf222": 2.97, "Hf178–O248": 3.09, "Hf181–O219": 3.54, "Hf181–O229": 3.47, "Hf187–O232": 3.19, "Hf201–O210": 3.17, "O206–Hf226": 3.09, "Hf215–O254": 3.28, "O240–Hf263": 3.31}}, {"eV_higher": 0.76, "net_spin_moment_mu_B": 0, "new_bonds_angstrom": {"O164–Hf228": 2.34, "Hf178–O237": 2.26, "Hf178–O264": 2.34, "Hf181–O205": 2.23, "Hf181–O264": 2.28, "O193–Hf222": 2.08, "O211–Hf261": 2.66, "Hf214–O237": 2.45, "Hf215–O248": 2.31, "Hf222–O234": 2.7, "Hf222–O239": 2.38, "O248–O264": 1.46}, "broken_bonds_angstrom": {"N7–Hf215": 2.9, "O152–Hf222": 3.47, "O153–Hf222": 3.08, "Hf178–O248": 3.19, "Hf181–O219": 3.52, "Hf181–O229": 3.37, "O206–Hf226": 2.96, "Hf222–O235": 3.06, "O240–Hf263": 3.34, "O248–Hf261": 3.39}}, {"eV_higher": 0.81, "net_spin_moment_mu_B": 0, "new_bonds_angstrom": {"Hf172–O264": 2.23, "Hf178–O264": 2.18, "Hf185–O264": 2.37, "O199–Hf261": 2.36, "O199–O264": 1.46, "Hf214–O237": 2.36, "Hf215–O248": 2.27}, "broken_bonds_angstrom": {"N7–Hf215": 2.97, "O171–Hf178": 3.19, "Hf172–O199": 2.88, "Hf174–O240": 3.01, "Hf185–O199": 3.38, "O248–Hf261": 3.01}}, {"eV_higher": 1.36, "net_spin_moment_mu_B": 0, "new_bonds_angstrom": {"Hf172–O264": 2.23, "Hf187–O264": 2.25, "O232–Hf245": 2.48, "O232–O264": 1.46, "Hf261–O264": 2.17}, "broken_bonds_angstrom": {"Hf226–O233": 3.27, "O232–Hf261": 3.19}}, {"eV_higher": 2.07, "net_spin_moment_mu_B": 0, "new_bonds_angstrom": {"Hf172–O264": 2.22, "Hf184–O186": 2.62, "O199–O264": 1.45, "Hf215–O248": 2.77, "Hf261–O264": 2.31}, "broken_bonds_angstrom": {"O171–Hf192": 2.98, "Hf172–O199": 2.88, "Hf178–O186": 3.27}}]}}, {"charge": "−1", "in_HSE06": {"net_spin_moment_mu_B": 1, "atoms": [{"atom": "O264", "bonds_angstrom": {"Hf178": 2.044, "Hf174": 2.215, "Hf263": 2.249, "Hf187": 2.54}, "bond_angles_degrees": [83.0, 90.8, 97.0, 97.3, 152.1, 159.9], "iao_charge": -0.64}, {"atom": "O240", "bonds_angstrom": {"Hf178": 2.184, "Hf227": 2.245, "Hf174": 2.333}, "bond_angles_degrees": [90.2, 97.8, 161.3], "iao_charge": -0.58, "iao_charge_in_the_clean_stack": -0.82}, {"atom": "N7", "bonds_angstrom": {"Ga20": 1.928, "Ga25": 1.934, "Ga21": 1.96, "Hf252": 2.445}, "bond_angles_degrees": [87.0, 90.9, 108.0, 108.3, 110.5, 147.3], "iao_charge": -0.92, "iao_charge_in_the_clean_stack": -0.92}, {"atom": "Hf215", "bonds_angstrom": {"O190": 1.992, "O248": 2.029, "O169": 2.068, "O243": 2.07, "O251": 2.13, "O209": 2.341}, "iao_charge": 1.57, "iao_charge_in_the_clean_stack": 1.61}, {"atom": "N10", "bonds_angstrom": {"Ga24": 1.903, "Ga25": 1.925, "Ga28": 1.933, "Hf252": 2.631}, "bond_angles_degrees": [85.7, 87.0, 105.3, 108.8, 110.5, 154.3], "iao_charge": -0.92, "iao_charge_in_the_clean_stack": -0.91}, {"atom": "Hf230", "bonds_angstrom": {"O249": 2.038, "O225": 2.057, "O205": 2.089, "O169": 2.162, "O237": 2.191, "N13": 2.219}, "iao_charge": 1.55, "iao_charge_in_the_clean_stack": 1.57}, {"atom": "Hf178", "bonds_angstrom": {"O264": 2.044, "O199": 2.078, "O205": 2.085, "O248": 2.088, "O225": 2.177, "O240": 2.184, "O171": 2.258}, "iao_charge": 1.5, "iao_charge_in_the_clean_stack": 1.51}, {"atom": "O186", "bonds_angstrom": {"Hf185": 1.969, "Hf181": 2.102, "Hf196": 2.137}, "bond_angles_degrees": [100.9, 111.0, 139.3], "iao_charge": -0.75, "iao_charge_in_the_clean_stack": -0.75}], "new_bonds_angstrom": {"N7–Hf252": 2.45, "N10–Hf252": 2.63, "O155–Hf201": 2.74, "Hf174–O264": 2.22, "Hf178–O264": 2.04, "Hf187–O264": 2.54, "O209–Hf215": 2.34, "Hf213–O249": 2.72, "Hf215–O248": 2.03, "Hf230–O237": 2.19, "Hf263–O264": 2.25}, "broken_bonds_angstrom": {"N7–Hf215": 3.85, "N10–Hf230": 3.21, "Hf178–O186": 3.3, "Hf201–O210": 3.15, "Hf201–O229": 2.98, "O206–Hf226": 3.48, "Hf215–O254": 3.64, "O240–Hf263": 3.54, "O248–Hf261": 2.84}, "largest_move_of_a_host_atom_angstrom": {"within 5 Å": 1.46, "beyond": 0.7}, "hirshfeld_spins": {"O240": 0.58, "O264": 0.32}, "hyperfine_couplings_MHz": [{"atom": "O240", "isotope": "O-17", "isotropic": -53.2, "principal_values": [-259.3, 49.3, 50.4]}, {"atom": "O264", "isotope": "O-17", "isotropic": -59.7, "principal_values": [-178.4, -0.9, 0.3]}, {"atom": "O217", "isotope": "O-17", "isotropic": -20.5, "principal_values": [-40.4, -10.6, -10.5]}, {"atom": "Hf178", "isotope": "Hf-177", "isotropic": -16.4, "principal_values": [-17.5, -16.4, -15.4]}], "localised_orbitals": [{"eV": 2.24, "spin": "down", "filling": 0.0, "share_on_the_near_atoms": 0.9, "largest_shares": {"O240": 0.52, "O264": 0.29}}], "included_correction_for_periodic_images_eV": -0.02, "near_atoms_angstrom": {"Hf178": [0.33, -0.5, 0.6], "O264": [-0.61, 1.21, -0.02], "O199": [-0.19, -1.21, -1.29], "O248": [-1.71, -0.83, 0.91], "O171": [1.97, 0.07, -0.85], "O240": [1.16, 1.47, 1.06], "Hf174": [1.06, 2.05, -1.19], "O225": [0.11, -0.42, 2.76], "O205": [0.47, -2.49, 1.21], "O180": [-0.52, 1.54, -2.42], "Hf263": [-2.34, 1.1, 1.42], "Hf185": [1.95, -1.69, -2.01], "Hf172": [-0.75, -0.34, -3.28], "O256": [-3.24, 0.89, -0.45], "O258": [-1.02, 2.1, 2.58], "O186": [1.18, -3.23, -1.05], "Hf181": [-0.91, -3.26, -1.24], "Hf187": [-2.3, 2.45, -1.46], "Hf227": [0.77, 1.45, 3.28], "O209": [-2.69, -2.83, -0.3], "Hf215": [-2.96, -2.08, 1.9], "Hf230": [0.44, -2.38, 3.3], "O237": [2.45, -1.56, 3.03], "O251": [-3.17, -0.22, 2.91], "Hf196": [1.44, -4.28, 0.79], "O169": [-1.57, -3.13, 3.01], "O190": [-4.51, -1.34, 0.88], "O249": [1.66, -3.98, 2.98], "N13": [1.2, -2.17, 5.37], "O243": [-4.05, -3.79, 2.31], "Hf252": [-2.77, -4.98, 3.53], "N10": [-0.93, -4.45, 5.33], "Ga25": [-2.18, -3.15, 6.0], "Ga28": [0.86, -4.03, 5.92], "N7": [-3.89, -3.69, 5.28], "Ga21": [-5.28, -2.38, 5.73], "Ga24": [-1.78, 5.33, 6.1], "Ga20": [-4.38, -5.38, 6.07]}}, "higher_forms_without_the_electronic_search": {"r²SCAN": [{"eV_higher": 0.61, "net_spin_moment_mu_B": 1, "new_bonds_angstrom": {"Hf174–O264": 2.15, "Hf178–O264": 2.19, "Hf187–O264": 2.21, "Hf263–O264": 2.69}, "broken_bonds_angstrom": {"Hf178–O186": 3.17, "Hf226–O233": 3.24, "O240–Hf263": 3.57}}]}}, {"charge": "−2", "in_HSE06": {"net_spin_moment_mu_B": 0, "atoms": [{"atom": "O264", "bonds_angstrom": {"Hf178": 2.05, "Hf263": 2.218, "Hf187": 2.236, "Hf174": 2.271}, "bond_angles_degrees": [88.0, 90.0, 95.6, 96.4, 153.5, 158.0], "iao_charge": -0.74}, {"atom": "N7", "bonds_angstrom": {"Ga20": 1.922, "Ga25": 1.93, "Ga21": 1.952, "Hf252": 2.492}, "bond_angles_degrees": [86.2, 90.6, 108.4, 108.4, 111.1, 147.2], "iao_charge": -0.92, "iao_charge_in_the_clean_stack": -0.92}, {"atom": "Hf215", "bonds_angstrom": {"O190": 1.992, "O248": 2.021, "O169": 2.064, "O243": 2.085, "O251": 2.122, "O209": 2.344}, "iao_charge": 1.56, "iao_charge_in_the_clean_stack": 1.61}, {"atom": "N10", "bonds_angstrom": {"Ga24": 1.895, "Ga25": 1.919, "Ga28": 1.93, "Hf252": 2.643}, "bond_angles_degrees": [86.4, 86.7, 105.9, 109.9, 110.3, 153.1], "iao_charge": -0.92, "iao_charge_in_the_clean_stack": -0.91}, {"atom": "Hf230", "bonds_angstrom": {"O249": 2.014, "O225": 2.043, "O205": 2.091, "O169": 2.158, "O237": 2.198, "N13": 2.245}, "iao_charge": 1.54, "iao_charge_in_the_clean_stack": 1.57}, {"atom": "Hf178", "bonds_angstrom": {"O264": 2.05, "O199": 2.097, "O205": 2.119, "O248": 2.133, "O240": 2.152, "O225": 2.166, "O171": 2.25}, "iao_charge": 1.49, "iao_charge_in_the_clean_stack": 1.51}, {"atom": "O186", "bonds_angstrom": {"Hf185": 1.97, "Hf181": 2.086, "Hf196": 2.141}, "bond_angles_degrees": [100.9, 110.9, 137.1], "iao_charge": -0.75, "iao_charge_in_the_clean_stack": -0.75}, {"atom": "Hf181", "bonds_angstrom": {"O209": 2.059, "O186": 2.086, "O247": 2.088, "O257": 2.125, "O199": 2.176, "O229": 2.187}, "iao_charge": 1.54, "iao_charge_in_the_clean_stack": 1.54}], "new_bonds_angstrom": {"N7–Hf252": 2.49, "N10–Hf252": 2.64, "Hf174–O264": 2.27, "Hf178–O264": 2.05, "Hf187–O264": 2.24, "O209–Hf215": 2.34, "Hf215–O248": 2.02, "Hf230–O237": 2.2, "Hf263–O264": 2.22}, "broken_bonds_angstrom": {"N7–Hf215": 3.87, "N10–Hf230": 3.29, "Hf178–O186": 3.41, "Hf181–O219": 2.85, "Hf201–O229": 2.94, "O206–Hf226": 3.49, "Hf215–O254": 3.64, "O240–Hf263": 3.73}, "largest_move_of_a_host_atom_angstrom": {"within 5 Å": 1.47, "beyond": 0.78}, "included_correction_for_periodic_images_eV": 0.1, "near_atoms_angstrom": {"Hf178": [0.31, -0.39, 0.55], "O264": [-0.76, 1.21, -0.15], "O199": [-0.17, -1.22, -1.32], "O248": [-1.75, -0.82, 0.86], "O171": [1.96, 0.06, -0.92], "O240": [1.36, 1.41, 1.08], "Hf174": [1.13, 2.07, -1.07], "O205": [0.51, -2.41, 1.17], "O225": [0.07, -0.38, 2.7], "Hf263": [-2.34, 1.11, 1.41], "O180": [-0.42, 1.55, -2.48], "Hf185": [1.94, -1.72, -2.02], "Hf172": [-0.71, -0.32, -3.27], "O258": [-0.99, 2.12, 2.52], "O256": [-3.36, 0.93, -0.41], "Hf187": [-2.2, 2.34, -1.43], "Hf227": [0.86, 1.46, 3.14], "Hf181": [-0.92, -3.26, -1.23], "O186": [1.17, -3.26, -1.08], "O209": [-2.7, -2.86, -0.29], "Hf230": [0.44, -2.31, 3.26], "Hf215": [-2.96, -2.06, 1.9], "O247": [-0.94, -2.49, -3.17], "O237": [2.48, -1.5, 3.09], "O251": [-3.16, -0.21, 2.91], "Hf196": [1.43, -4.25, 0.8], "O169": [-1.55, -3.1, 3.0], "O190": [-4.53, -1.37, 0.9], "O257": [-0.37, -5.01, -0.16], "O249": [1.63, -3.91, 2.96], "O229": [-2.21, -4.58, -2.4], "N13": [1.18, -2.16, 5.37], "O243": [-4.05, -3.79, 2.32], "Hf252": [-2.78, -5.01, 3.51], "N10": [-0.96, -4.45, 5.33], "Ga25": [-2.19, -3.14, 6.0], "Ga28": [0.84, -4.02, 5.9], "N7": [-3.91, -3.67, 5.29], "Ga21": [-5.29, -2.37, 5.74], "Ga24": [-1.79, 5.33, 6.09], "Ga20": [-4.38, -5.36, 6.08]}}, "higher_forms_without_the_electronic_search": {"r²SCAN": [{"eV_higher": 0.05, "net_spin_moment_mu_B": 0, "new_bonds_angstrom": {"O162–Hf238": 2.4, "Hf174–O199": 2.2, "Hf174–O264": 2.07, "O176–Hf221": 2.15, "Hf178–O264": 2.46, "Hf187–O264": 2.14, "Hf188–O257": 2.77, "Hf192–O211": 2.23, "Hf226–O262": 2.52, "Hf263–O264": 2.09}, "broken_bonds_angstrom": {"O152–Hf238": 3.1, "O171–Hf178": 3.55, "Hf174–O200": 3.35, "Hf174–O207": 3.38, "O176–Hf238": 3.37, "Hf181–O199": 3.48, "Hf184–O233": 3.09, "Hf192–O216": 3.14, "O211–Hf222": 3.38, "Hf226–O233": 3.53, "O240–Hf263": 3.57}}, {"eV_higher": 0.4, "net_spin_moment_mu_B": 0, "new_bonds_angstrom": {"N7–Hf252": 2.44, "N10–Hf252": 2.66, "O155–Hf201": 2.64, "Hf172–O264": 2.31, "Hf174–O264": 2.0, "O180–Hf204": 2.07, "Hf187–O264": 2.02, "Hf188–O240": 2.71, "O209–Hf215": 2.24, "Hf213–O249": 2.59, "Hf215–O248": 2.13, "Hf226–O262": 2.33, "Hf230–O237": 2.19}, "broken_bonds_angstrom": {"N7–Hf215": 3.85, "N10–Hf230": 3.04, "Hf174–O207": 3.13, "Hf174–O240": 2.89, "Hf178–O186": 3.24, "O180–Hf187": 3.97, "Hf201–O210": 3.36, "Hf201–O229": 2.88, "O206–Hf226": 3.41, "Hf215–O254": 3.74, "Hf226–O233": 3.01}}, {"eV_higher": 0.57, "net_spin_moment_mu_B": 0, "new_bonds_angstrom": {"Hf174–O264": 2.31, "Hf178–O264": 2.06, "Hf187–O264": 2.16, "Hf263–O264": 2.26}, "broken_bonds_angstrom": {"Hf178–O186": 3.22, "Hf184–O233": 2.91, "Hf226–O233": 3.34, "O240–Hf263": 3.61}}]}}], "to_add_to_HSE06's_formation_energies_eV": {"with O from amorphous HfO₂ that is in equilibrium with the element Hf": 5.2}, "agreement_of_the_functionals": {"formation_energies_of_one_sign": "3 of 3"}, "run_times": ["r²SCAN relaxation in our DFT code, 2 runs (263 to 264 atoms): 176 to 347 s each on 16 vCPUs (AMD EPYC, AMD EPYC 9755).", "search of the defect's forms with the learned potential PET-MAD, 2 runs (264 atoms): 493 to 639 s each on 16 vCPUs (AMD EPYC).", "r²SCAN single point with a search for lower states in our DFT code (263 atoms): 182 s on 32 vCPUs (AMD EPYC).", "r²SCAN rough single points on the proposed forms in our DFT code, 5 runs (264 atoms): 212 to 343 s each on 16 vCPUs (AMD EPYC 9755, Intel Xeon 6975P-C).", "r²SCAN relaxation in our DFT code, 21 runs (263 to 264 atoms): 13 to 25 s each on one H100.", "relaxations with a learned potential, and not DFT, 6 runs (264 atoms): 12 to 36 s each on one shared H100.", "r²SCAN single point with a search for lower states in our DFT code, 4 runs (264 atoms): 17 to 18 s each on one H100.", "HSE06 relaxation in our DFT code, 2 runs (263 to 526 atoms): 33 to 49 s each on one H200.", "HSE06 single point with a search for lower states in our DFT code (263 atoms): 1,140 s on 32 vCPUs (AMD EPYC).", "HSE06 relaxation in our DFT code, 7 runs (264 to 527 atoms): 20 to 189 s each on one H100.", "HSE06 single point with a search for lower states in our DFT code, 4 runs (264 atoms): 58 to 63 s each on one H100.", "HISS single point with a search for lower states in our DFT code, 3 runs (264 atoms): 77 to 78 s each on one H100.", "HISS single point with a search for lower states in our DFT code (263 atoms): 1,463 s on 32 vCPUs (AMD EPYC).", "TASK single point with a search for lower states in our DFT code, 3 runs (264 atoms): 18 s each on one H100.", "TASK single point with a search for lower states in our DFT code (263 atoms): 170 s on 32 vCPUs (AMD EPYC)."]}